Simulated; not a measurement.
{"formula": "Li2MgPdF6", "space_group": "P1", "property": "electric field gradients and quadrupole couplings", "method": {"name": "r²SCAN", "program": "dft", "known_error": "In our tests on 74 crystals, 83 quadrupole couplings of various elements lay typically 10% from the measured ones, and within 25% four times in five, though small ones can be far off."}, "notes": ["The gradients are for atoms at rest. Vzz is the tensor's principal value of largest size. A coupling is the size of eQVzz/h, for the isotope's tabulated quadrupole moment Q (Stone, IAEA, INDC(NDS)-0833, 2021). A site's number counts its element's sites in the structure's order.", "The remaining notes are on the crystal's structure and ground state.", "In our tests on compounds of Rh, Ir, Pd, Pt or Au with oxygen or a halogen, the gap in r²SCAN was typically 30 to 50% narrower than HSE06's, which may itself be too wide."], "caution": "Some of these results are doubtful; see the notes after them.", "structure": {"cell": {"a": 4.878, "b": 5.212, "c": 5.438, "alpha": 111.41, "beta": 116.41, "gamma": 90.06}, "sites": [["Li", "1a", 0, 0, 0], ["Li", "1a", 0.4566, 0.5052, 0.011], ["Mg", "1a", 0.25, 0.8752, 0.5384], ["Pd", "1a", 0.7501, 0.3693, 0.5451], ["F", "1a", 0.2185, 0.7296, 0.1432], ["F", "1a", 0.2802, 0.1325, 0.9166], ["F", "1a", 0.5158, 0.6267, 0.722], ["F", "1a", 0.6654, 0.1197, 0.7129], ["F", "1a", 0.8437, 0.6271, 0.3881], ["F", "1a", 0.9796, 0.124, 0.3651]], "relaxed_in": "r²SCAN", "starting_structure": "a calculated one from the Alexandria database"}, "values": {"sites": {"Li1": {"Vzz_1e21_V_per_m2": 0.22, "asymmetry": 0.39, "isotope": "7Li", "quadrupole_coupling_size_MHz": 0.208, "highest_NQR_line_MHz": 0.107}, "Li2": {"Vzz_1e21_V_per_m2": 0.126, "asymmetry": 0.51, "isotope": "7Li", "quadrupole_coupling_size_MHz": 0.122, "highest_NQR_line_MHz": 0.063}, "Mg": {"Vzz_1e21_V_per_m2": -1.73, "asymmetry": 0.37, "Vzz_axis": "towards a neighbouring F", "isotope": "25Mg", "quadrupole_coupling_size_MHz": 8.31, "highest_NQR_line_MHz": 2.43}, "Pd": {"Vzz_1e21_V_per_m2": null}, "F1": {"Vzz_1e21_V_per_m2": -3.04, "asymmetry": 0.87}, "F2": {"Vzz_1e21_V_per_m2": -3.25, "asymmetry": 0.87}, "F3": {"Vzz_1e21_V_per_m2": 11.7, "asymmetry": 0.34}, "F4": {"Vzz_1e21_V_per_m2": 13.5, "asymmetry": 0.3}, "F5": {"Vzz_1e21_V_per_m2": 13.0, "asymmetry": 0.47}, "F6": {"Vzz_1e21_V_per_m2": 13.7, "asymmetry": 0.24}}}, "ground_state": {"method": "r²SCAN", "program": "dft", "energy_above_hull_meV_per_atom": 71, "magnetic_order": "none"}, "notes_on_the_results": {"notes": ["In 10²¹ V/m², Vzz comes out as −35.9 (asymmetry 0.10) at Pd. That isn't given as a value, since it's what is left of large parts that cancel, on which our codes have disagreed.", "Where the asymmetry is near 1, Vzz's sign and axis say little."]}, "run_times": {"this_property": ["r²SCAN single point with electric field gradients (10 atoms, 392 k-points): 10 s on 16 vCPUs (Intel Xeon)."]}}